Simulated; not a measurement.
{"subject": "Diffusion of one Sb adatom on Cu(110)", "series": ["Adatoms on Cu(110), in which the adatom changes", "Sb adatoms on metals' fcc (110) faces, in which the substrate's metal changes"], "substrate": "The cell has Cu₈₄ and one adatom, in 10.07 × 10.68 Å at 90°, and is 23.1 Å high. It was cut from the fcc crystal (a = 3.561 Å in r²SCAN+rVV10), with close-packed rows along x, and its lowest 36 atoms are held. The clean slab was relaxed in each semilocal method, also from one random shake, which found nothing lower by over 0.02 eV. No other reconstruction was tried, whatever the real face does.", "method": {"r²SCAN+rVV10": "Plane-wave PAW in the DFT code, with a cutoff of 450 eV (the middle of a smooth one), 3 × 3 k-points centred on Γ, Gaussian smearing of 0.15 eV extrapolated to zero, and a dipole correction. Sites and saddles were run without spin, unless a test of each found a lower magnetic state. Each site and saddle is converged to 0.03 eV/Å on DFT's own forces, and each saddle's DFT curvature along its path is negative or nearly zero, unless a doubt says otherwise. Forces had an SCF tolerance of 1e-6 eV an atom, which is looser than the default. Each energy had the default, and the program's search for lower electronic states.", "PBEsol": "Converged in the same way at its own lattice constant (+0.1%), with a cutoff of 420 eV. Its points began at r²SCAN+rVV10's, and it had no search of its own for other sites or paths.", "RPBE": "Converged in the same way at its own lattice constant (+3.2%), with a cutoff of 420 eV. Its points began at r²SCAN+rVV10's, and it had no search of its own for other sites or paths.", "search": "The learned potential PET-MAD-S v1.6.0 and then PET-OMAD-S v1.0.0, corrected to this case's 18 r²SCAN+rVV10 points, proposed the structures. From 7 unlike places it found 1 site and traced 2 paths between sites, and 2 exchanges with one surface atom, of which DFT followed the lowest if it came within about 0.6 eV of the hops. Every energy here is DFT's, but which sites a saddle joins, and the stability of each point in other directions, rest on that corrected potential.", "left_out": "The energies have no zero-point or thermal part, and no spin–orbit coupling. The cell is neutral, and the surface has no defects but those named."}, "known_errors": ["Against 87 measured barriers on flat faces, mostly of metals, r²SCAN+rVV10's median error is 26% (0.08 eV), more often too high than too low, which misses our mark of 20%. Between cases that share an adatom or a substrate and differ by over 0.1 eV, it has the right order in 169 of 186 pairs, with a mean error of 47% of the mean difference. The measurements have errors too, and those of different laboratories sometimes differ severalfold. On the 67 that all three have, the median errors are 25% in r²SCAN+rVV10, 26% in PBEsol and 19% in RPBE.", "Against 26 measured adsorption energies of metal atoms, nearly all on metals, r²SCAN+rVV10's median error is 26% (0.53 eV; always guessing the measured median gives 15%), and it binds too strongly in 21. That misses our mark of 10%.", "A harder search from other starts, begun on another potential, was made for 24 random cases of this sort. It changed none of 31 barriers by over 0.03 eV, and 2 more had a value in only one of the searches. Rearranged structures are only met by chance, and it met one over 0.1 eV below the usual search's lowest in 1 of those cases. In one its lowest site was 1.6 eV (20%) higher.", "In 15 random cases on flat metals, two more layers with a finer k-mesh and more vacuum changed barriers by a mean of 0.01 eV (2% of their mean size) and at most 0.03 eV, and adsorption energies by a mean of 0.04 eV (1% or less of their mean size) and at most 0.14 eV. In 1 case the larger cell gave no barrier. In one more the two cells' lowest sites were unlike structures, 2.8 eV apart.", "In 11 random cases on flat metals, a wider cell changed barriers by a mean of 0.01 eV (3% of their mean size) and at most 0.07 eV, and adsorption energies by a mean of 0.04 eV (1% of their mean size) and at most 0.11 eV. In one more the two cells' lowest sites were unlike structures, 1.1 eV apart."], "meanings": "An adsorption energy is from the clean slab and the free atom, and is negative where the atom binds. A barrier for hopping is the highest saddle on the lowest route that was found from the adatom's lowest site to a copy of it, less that site's energy. A structure counts as rearranged, and not as a site, if an atom of the slab has left its place, or if the adatom lies over 2 Å below where it would touch the slab from above (by covalent radii). In an exchange the adatom takes a surface atom's place, and that atom becomes the adatom. Its barrier also counts from the lowest site.", "energies_eV": {"barrier for hopping, in the easiest direction": {"r²SCAN+rVV10": 0.339, "PBEsol": 0.337, "RPBE": 0.317}, "barrier for hopping, in any other direction": {"r²SCAN+rVV10": 1.528, "PBEsol": 1.536, "RPBE": 1.298}, "barrier for exchange with a surface atom": {"r²SCAN+rVV10": 0.549, "PBEsol": 0.518, "RPBE": 0.469}, "adsorption energy": {"r²SCAN+rVV10": -4.236, "PBEsol": -4.445, "RPBE": -3.374}}, "agreement_between_methods": ["The barrier for hopping spans 0.022 eV among these 3 methods, or 7% of their mean size.", "The adsorption energy spans 1.071 eV among these 3 methods, or 27% of their mean size.", "Of the easiest hop and exchange, the easiest hop is lower in r²SCAN+rVV10, PBEsol and RPBE.", "They agree on the sign of each energy that more than one of them gives."], "rates_per_second": {"about": "At 25, 100, 250 and 400 °C, for crossing one copy of that saddle from the site that its barrier counts from, by transition-state theory with no tunnelling or recrossing. Every method takes r²SCAN+rVV10's prefactors, which treat the adatom alone, on a held slab, as a quantum harmonic oscillator. The prefactors haven't been checked against measurements, and an error of 0.1 eV in a barrier changes a rate 49-fold at 25 °C and 5.6-fold at 400 °C.", "hopping, in the easiest direction": {"prefactor": "1.8e12, 1.8e12, 1.8e12, 1.8e12 (from vibrations of 2.2, 3.5 and 4.0 THz at the site, and 4.0 and 4.2 THz across the saddle)", "r²SCAN+rVV10": "3.4e6, 4.8e7, 9.8e8, 5.2e9", "PBEsol": "3.6e6, 5.1e7, 1.0e9, 5.4e9", "RPBE": "7.9e6, 9.4e7, 1.6e9, 7.6e9", "fastest_over_slowest": "2.4, 2, 1.6, 1.5"}, "hopping, in any other direction": {"prefactor": "2.1e12, 2.1e12, 2.1e12, 2.1e12 (from vibrations of 2.2, 3.5 and 4.0 THz at the site, and 3.0 and 4.8 THz across the saddle)", "r²SCAN+rVV10": "3.2e-14, 4.9e-9, 4.1e-3, 7.7e0", "PBEsol": "2.3e-14, 3.8e-9, 3.4e-3, 6.7e0", "RPBE": "2.4e-10, 6.3e-6, 6.7e-1, 4.1e2", "fastest_over_slowest": "1.1e4, 1.6e3, 2.0e2, 61"}, "exchange with a surface atom": {"prefactor": "1.8e12, 1.8e12, 1.8e12, 1.8e12 (assumed to be that for hopping in the easiest direction, so these rates may be tenfold off or more)", "r²SCAN+rVV10": "9.5e2, 6.9e4, 9.3e6, 1.4e8", "PBEsol": "3.2e3, 1.8e5, 1.8e7, 2.4e8", "RPBE": "2.1e4, 8.4e5, 5.5e7, 5.6e8", "fastest_over_slowest": "23, 12, 5.9, 4"}}, "routes_in_r²SCAN+rVV10": {"barrier for hopping, in the easiest direction": "The route runs along the close-packed rows. On the corrected potential the route has 1 move, of 2.5 Å, and advances by (2.5, 0.0) Å.", "barrier for hopping, in any other direction": "The route runs across the close-packed rows. On the corrected potential the route has 1 move, of 3.6 Å, and advances by (0.0, -3.6) Å.", "barrier for exchange with a surface atom": "On the corrected potential the Cu atom that is pushed out ends 4.5 Å from where the adatom was, across the close-packed rows."}, "sites_and_saddles_in_r²SCAN+rVV10": {"lowest site": {"place": "a hollow of the trough", "nearest_neighbours_A": "4 Cu at 2.60, 1 Cu at 2.65", "height_over_the_clean_slab's_outermost_atom_A": 1.42, "most_displaced_atom_of_the_slab": "Cu, by 0.09 Å", "adatom's_Bader_charge_e": -0.05, "adatom's_Hirshfeld_moment_muB": 0.0, "change_in_the_work_function_eV": 0.14, "atoms_around_the_adatom_A": "Sb 0.00 0.00 0.00; Cu 1.27 1.81 -1.36; Cu 1.27 -1.81 -1.36; Cu -1.28 1.81 -1.36; Cu -1.28 -1.81 -1.36; Cu 0.00 0.00 -2.65; Cu 2.51 0.00 -2.54; Cu -2.52 0.00 -2.54"}, "saddle of the hop in the easiest direction": {"energy_over_the_lowest_site_eV": 0.339, "place": "a long bridge, in the trough", "nearest_neighbours_A": "2 Cu at 2.44, 2 Cu at 2.78", "height_over_the_clean_slab's_outermost_atom_A": 1.38, "most_displaced_atom_of_the_slab": "Cu, by 0.26 Å", "adatom's_Bader_charge_e": -0.02, "adatom's_Hirshfeld_moment_muB": 0.0, "change_in_the_work_function_eV": 0.1, "adatom's_rough_share_of_the_motion_along_the_path": 0.88, "atoms_around_the_adatom_A": "Sb 0.00 0.00 0.00; Cu 0.00 2.04 -1.35; Cu 0.00 -2.04 -1.35; Cu 1.25 0.00 -2.48; Cu -1.25 0.00 -2.48; Cu -2.49 1.79 -1.34; Cu 2.49 1.79 -1.34; Cu -2.49 -1.79 -1.34; Cu 2.49 -1.79 -1.34"}, "saddle of the hop in another direction": {"energy_over_the_lowest_site_eV": 1.528, "place": "a short bridge, on a row", "nearest_neighbours_A": "2 Cu at 2.41", "height_over_the_clean_slab's_outermost_atom_A": 1.97, "most_displaced_atom_of_the_slab": "Cu, by 0.11 Å", "adatom's_Bader_charge_e": 0.03, "adatom's_Hirshfeld_moment_muB": 0.0, "change_in_the_work_function_eV": 0.14, "adatom's_rough_share_of_the_motion_along_the_path": 0.95, "atoms_around_the_adatom_A": "Sb 0.00 0.00 0.00; Cu -1.37 0.00 -1.98; Cu 1.37 0.00 -1.98; Cu 0.00 -1.76 -3.10; Cu 0.00 1.77 -3.10; Cu -1.26 -3.54 -1.96; Cu 1.26 -3.55 -1.96; Cu -1.25 3.55 -1.96; Cu 1.26 3.55 -1.96; Cu -3.80 0.00 -1.96; Cu 3.80 0.00 -1.96"}, "saddle of the exchange": {"energy_over_the_lowest_site_eV": 0.549, "nearest_neighbours_A": "1 Cu at 2.56, 1 Cu at 2.61, 1 Cu at 2.64, 1 Cu at 2.66, 1 Cu at 2.75, 1 Cu at 2.96", "height_over_the_clean_slab's_outermost_atom_A": 0.8, "most_displaced_atom_of_the_slab": "Cu, by 2.17 Å, with its neighbours 1 Cu at 2.31, 1 Cu at 2.39, 1 Cu at 2.47, 1 Sb at 2.56, 1 Cu at 2.57 Å", "adatom's_Bader_charge_e": -0.05, "adatom's_Hirshfeld_moment_muB": 0.0, "change_in_the_work_function_eV": -0.01, "adatom's_rough_share_of_the_motion_along_the_path": 0.45, "atoms_around_the_adatom_A": "Sb 0.00 0.00 0.00; Cu 1.00 -2.35 0.19; Cu -1.23 1.13 -2.00; Cu 1.34 1.12 -1.98; Cu -2.46 -0.64 -0.76; Cu 2.55 -0.68 -0.78; Cu 0.05 2.86 -0.78; Cu 0.06 -0.66 -3.18; Cu -1.15 -2.42 -1.86; Cu 1.34 -2.47 -2.09; Cu -2.48 2.90 -0.81; Cu 2.59 2.89 -0.80; Cu -2.45 -0.68 -3.23"}, "end of the exchange": {"energy_over_the_lowest_site_eV": 0.5, "nearest_neighbours_A": "1 Cu at 2.59, 1 Cu at 2.60, 1 Cu at 2.66, 1 Cu at 2.67, 1 Cu at 2.69, 1 Cu at 2.81, 1 Cu at 2.94, 1 Cu at 2.96", "height_over_the_clean_slab's_outermost_atom_A": 0.56, "most_displaced_atom_of_the_slab": "Cu, by 2.61 Å, with its neighbours 1 Cu at 2.35, 1 Cu at 2.37, 1 Cu at 2.45, 1 Cu at 2.49, 1 Sb at 2.59 Å", "place": "in the place of the atom that it pushed out", "adatom's_Bader_charge_e": -0.03, "adatom's_Hirshfeld_moment_muB": 0.0, "change_in_the_work_function_eV": -0.05, "atoms_around_the_adatom_A": "Sb 0.00 0.00 0.00; Cu 1.51 -2.02 0.56; Cu -2.54 -0.16 -0.52; Cu -1.23 1.64 -1.71; Cu 2.62 -0.12 -0.52; Cu 1.31 1.63 -1.69; Cu -1.20 -1.93 -1.65; Cu 0.05 -0.16 -2.93; Cu 1.32 -1.96 -1.78; Cu 0.05 3.42 -0.55; Cu 0.09 -3.75 -0.52; Cu -2.47 -0.17 -2.98; Cu 2.58 -0.16 -2.99"}}, "clean_surface": {"work_function_eV": {"r²SCAN+rVV10": 4.44, "PBEsol": 4.48, "RPBE": 4.18}, "top_layer's_d_band_centre_from_the_Fermi_level_eV": {"r²SCAN+rVV10": {"Cu": -2.43}}}, "free_atom": {"moment_muB": {"r²SCAN+rVV10": 3.0, "PBEsol": 3.0, "RPBE": 3.0}}, "run_times": ["r²SCAN+rVV10 relaxation of a bulk metal in the DFT code (1 atoms): 8 s on 8 vCPUs (AMD EPYC).", "r²SCAN+rVV10 relaxation of a clean slab (84 atoms): 425 s on 16 vCPUs (AMD EPYC).", "search for sites and paths on the learned potential PET-MAD-S v1.6.0 (85 atoms): 123 s on 8 vCPUs (Intel Xeon).", "r²SCAN+rVV10 single points that steer the search in the DFT code, 3 runs (85 atoms): 11 to 16 s each on one H100.", "search for sites and paths on the learned potential PET-OMAD-S v1.0.0, corrected to the DFT points so far, 3 runs (85 atoms): 124 to 197 s each on 8 vCPUs (AMD EPYC, Intel Xeon).", "r²SCAN+rVV10 points that settle a minimum, and its search for lower states, in the DFT code, 2 runs (85 atoms): 54 to 81 s each on one H100.", "r²SCAN+rVV10 points that settle a saddle, and its search for lower states, in the DFT code, 3 runs (85 atoms): 39 to 53 s each on one H100.", "r²SCAN+rVV10 single point of a clean slab, with the search for lower states, in the DFT code (84 atoms): 434 s on 16 vCPUs (AMD EPYC).", "r²SCAN+rVV10 states of a free atom in the DFT code (1 atoms): 40 s on 8 vCPUs (AMD EPYC).", "r²SCAN+rVV10 single points for the adatom's vibrations in the DFT code, 3 runs (85 atoms): 22 to 27 s each on one H100.", "PBEsol relaxation of a bulk metal in the DFT code (1 atoms): 7 s on 8 vCPUs (AMD EPYC).", "PBEsol relaxation of a clean slab, 2 runs (84 atoms): 30 to 245 s each on 16 vCPUs (AMD EPYC).", "PBEsol single point of a clean slab, with the search for lower states, in the DFT code (84 atoms): 241 s on 16 vCPUs (AMD EPYC).", "PBEsol states of a free atom in the DFT code (1 atoms): 12 s on 8 vCPUs (AMD EPYC).", "PBEsol points that settle a minimum, and its search for lower states, in the DFT code (85 atoms): 29 s on one H100.", "PBEsol points that settle a saddle, and its search for lower states, in the DFT code, 3 runs (85 atoms): 28 to 53 s each on one H100.", "RPBE relaxation of a bulk metal in the DFT code (1 atoms): 6 s on 8 vCPUs (AMD EPYC).", "RPBE relaxation of a clean slab, 2 runs (84 atoms): 29 to 254 s each on 16 vCPUs (AMD EPYC).", "RPBE single point of a clean slab, with the search for lower states, in the DFT code (84 atoms): 245 s on 16 vCPUs (AMD EPYC).", "RPBE states of a free atom in the DFT code (1 atoms): 14 s on 8 vCPUs (AMD EPYC).", "RPBE points that settle a minimum, and its search for lower states, in the DFT code (85 atoms): 28 s on one H100.", "RPBE points that settle a saddle, and its search for lower states, in the DFT code, 3 runs (85 atoms): 29 to 53 s each on one H100."]}